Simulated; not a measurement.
{"formula": "Na3TiCl6", "space_group": "P2_1/c", "property": "refractive index and optical absorption", "method": {"name": "r²SCAN+U by independent particles, moved to HSE06's gap, without excitons, local fields, phonons or spin–orbit coupling", "program": "dft", "known_error": "We have no test on magnets, and in our tests on 54 other crystals with direct gaps over 1.2 eV, it missed the refractive index measured below the gap by 3% on average."}, "notes": ["In a magnet one shift for all transitions is crude, and those within an ion's own shell, which colour many such crystals, are missing.", "The onsets share the error of HSE06's gap. In our tests on 44 magnetic insulators of 3d metals, HSE06 missed the measured gap, mostly an edge of absorption, by 0.7 eV on average, and was usually too wide.", "The remaining notes are on the crystal's structure and ground state.", "In our tests on five chlorides and bromides, the gap in r²SCAN with a U was up to 1.5 eV too narrow.", "r²SCAN+U can choose the wrong magnetic order, or give one to a crystal that really has none.", "A U can give moments to a compound with one d electron that really has none, as it does the metal SrVO₃, and VO₂, whose ions really pair."], "caution": "Some of these results are doubtful; see the notes after them.", "structure": {"cell": {"a": 6.637, "b": 7.084, "c": 11.769, "beta": 123.78}, "sites": [["Na", "2a", 0, 0, 0], ["Na", "4e", 0.2099, 0.0857, 0.7445], ["Ti", "2d", 0.5, 0, 0.5], ["Cl", "4e", 0.1343, 0.1775, 0.4356], ["Cl", "4e", 0.2665, 0.7074, 0.4295], ["Cl", "4e", 0.4057, 0.0509, 0.2696]], "relaxed_in": "r²SCAN+U (U = 1.4 eV on Ti)", "starting_structure": "a calculated one from the Materials Project"}, "values": {"refractive_index_at_long_wavelengths": 1.72, "electronic_permittivity": 2.96, "refractive_index_at_589_nm": 1.76, "refractive_index_at_589_nm_by_polarisation": {"at 6° from a": 1.75, "along b": 1.76, "nearly perpendicular to the ab plane": 1.77}, "birefringence_at_long_wavelengths": 0.017, "birefringence_at_589_nm": 0.022, "abbe_number": 26, "onset_of_direct_absorption_at_1_per_μm_eV": 2.92, "onset_above_band_gap_eV": 0.17, "onset_of_direct_absorption_at_10_per_μm_eV": 4.7, "direct_absorption_at_589_nm_per_μm": 0, "efficiency_of_an_ideal_solar_cell_0.5_μm_thick_by_direct_absorption_percent": 1.9}, "ground_state": {"method": "r²SCAN+U", "program": "dft", "energy_above_hull_meV_per_atom": 2, "magnetic_order": "ferromagnetic", "kind_of_order_is_decided_in_this_method": false}, "notes_on_the_results": {"notes": ["Every transition is moved up by 1.01 eV, which makes the least direct gap 2.79 eV, as in HSE06. The band gap in HSE06 is 2.74 eV, and without phonons nothing is absorbed between the two.", "The transition across r²SCAN+U's least direct gap, at Γ, is forbidden or nearly so: its Kane energy 2|p|²/m is under 0.01 eV. The first transition at that point whose mean Kane energy is 1 eV or more lies 2.58 eV higher.", "Some polarisation reaches 1 per μm at 2.87 eV, but from 3.07 to 4.00 eV none does, and only at 4.60 eV do they all. The first polarisation lies at 57° from a and the last at 3° from a, 59° apart. In between, the strongest absorption falls back to 0.00 per μm, at 3.29 eV.", "Up to 10 eV, the mean ε₂, smoothed, has peaks of 1.2 at 4.8 eV, 1.8 at 5.4 eV, 2.1 at 6.8 eV and 2.2 at 8.2 eV.", "Sunlight (AM1.5G) offers 3.6 mA/cm² above the band gap of 2.74 eV, of which a film 500 nm thick on a mirror, with no reflection at its front, absorbs 0.9. With only the radiative loss of a perfect absorber with that gap, a film's efficiency would be 1.9%.", "A weaker band lies below the main absorption, and the onset at 1 per μm may be either's.", "The remaining notes are on the crystal's structure and ground state.", "The magnetic order is undecided, since the lowest states are too close to rank with confidence.", "The gap depends on the order: in r²SCAN+U and on the same k-points, another state, with opposed spins and no net moment, has a gap that is 0.12 eV wider."]}, "run_times": {"this_property": ["HSE06 single point with band energies (20 atoms, 24 k-points, bands at 4 k-points, spin-polarised): 2.1 min on 16 vCPUs (AMD EPYC).", "r²SCAN+U single point with independent-particle optics, 2 runs (20 atoms, 96 k-points, spin-polarised): 71 s (1 k-point for the optics, 44 empty bands) and 14 min (96 empty bands) on 16 vCPUs (AMD EPYC).", "Together these used 4.6 vCPU-hours."]}}